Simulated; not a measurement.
{"material": "ZnO with Na on 8.33% of the cation sites and B on 8.33% of the cation sites, stress-free", "series": ["ZnO with n Na on cation sites and n B on cation sites, in a cell of 48 formula units, stress-free: the number n changes", "ZnO with 4 Na on cation sites and 4 X on cation sites, in a cell of 48 formula units, stress-free: the element X changes"], "method": "Plane-wave PAW DFT in our DFT code, with static nuclei, in a neutral periodic cell of 48 formula units, Zn40Na4B4O48. Structures were searched with the learned potential PET-MAD, which also proposed the steps, and relaxed on r²SCAN+rVV10's forces at the k-point (¼, ¼, ¼). Values in r²SCAN, PBEsol and LDA are each relaxed again in that functional, on its own lattice, and HSE06's are single points on the r²SCAN+rVV10 structures. Energies, gaps and charges are taken on four k-points that include Γ, after a search for lower electronic states, which also tries spin in the main method, and in the others if the gap is narrow. A gap is between the last filled and the first empty level there, a defect's included. The smooth cutoff is centred at 570 eV, or 510 eV in HSE06. The cell's size and c/a are free, and it keeps its hexagonal or cubic shape. The cations are in one fixed quasi-random arrangement. Coordinations are Hoppe's effective ones, with their weighted bond lengths. The layered structure is the wurtzite's own cell, relaxed with each column's mean buckling held at zero, so it needn't be a minimum. Rock salt and zinc blende have a quasi-random arrangement of their own. Two cells' levels are lined up by the mean electrostatic potential at their O atoms. There is no vibrational, surface or interface energy.", "known_errors": ["The checks against measurements give mean differences, for r²SCAN+rVV10 unless another method is named. Our marks were set beforehand. A value's is in brackets, and changes between compositions or stresses have to be within 50% of their size, with 80% going the right way.", "The lattice constant a, against AlScN and GaScN films: 0.8% off on 13 values (mark 1%); the changes are 31% off; 9 of 9 go the right way. This met our marks.", "The ratio c/a, against AlScN, AlBN, GaScN and ZnMgO films: 0.9% off on 20 values (mark 1.5%); the changes are 33% off; 12 of 12 go the right way. This met our marks.", "The HSE06 gap, against AlScN, AlBN, AlYN and ZnMgO films: 12% off on 13 values (mark 10%); the changes are 39% off; 7 of 8 go the right way. This missed our marks.", "The dopant's share past which rock salt is lower than wurtzite, against where it first appears in films: 33% off on 4 values (mark 25%). This missed our marks. It's 49% against 35 to 40% in AlScN, 37% against 58% in ZnMgO, and 19% against 30% in AlCrN.", "Other dopants weren't checked, nor the effects of vacancies or strain.", "VASP's r²SCAN+rVV10 differs by 1% on 7 energies (of 339 meV per formula unit on average).", "In undoped crystals, on 33 energies (of 350 meV per formula unit on average), the differences from the RPA are 3% for r²SCAN+rVV10, 5% for r²SCAN, 9% for PBEsol, 6% for LDA and 4% for HSE06.", "A doped cell's stress-free phases are searched twice, the second time harder. So a lower form may remain.", "Another quasi-random arrangement of the dopants changed 36 energies between phases by 5% on average, and 27 meV per formula unit at most."], "energy_over_the_wurtzite_phase_meV_per_formula_unit": {"layered hexagonal (held flat)": {"r²SCAN+rVV10": 151.0, "r²SCAN": 160.1, "PBEsol": 157.8, "LDA": 158.7, "HSE06": 174.4, "methods_agree_on_the_sign": "yes"}, "rock salt": {"r²SCAN+rVV10": 112.0, "r²SCAN": 152.5, "PBEsol": 167.1, "LDA": 159.9, "HSE06": 201.7, "methods_agree_on_the_sign": "yes"}, "zinc blende": {"r²SCAN+rVV10": -12.2, "r²SCAN": -8.0, "PBEsol": -13.5, "LDA": -20.6, "HSE06": -1.2, "methods_agree_on_the_sign": "too close to tell"}}, "lowest_of_these": {"r²SCAN+rVV10": "zinc blende", "r²SCAN": "zinc blende", "PBEsol": "zinc blende", "LDA": "zinc blende", "HSE06": "zinc blende or wurtzite (within 2 meV)"}, "changes": {"from": "ZnO, stress-free", "the layered hexagonal (held flat) phase's energy over the wurtzite phase's, in meV per formula unit": {"r²SCAN+rVV10": 43.4, "r²SCAN": 41.3, "PBEsol": 36.1, "LDA": 34.3, "HSE06": 43.2, "methods_agree_on_the_sign": "yes"}, "the rock salt phase's energy over the wurtzite phase's, in meV per formula unit": {"r²SCAN+rVV10": -39.7, "r²SCAN": -53.4, "PBEsol": -57.1, "LDA": -56.8, "HSE06": -61.7, "methods_agree_on_the_sign": "yes"}, "the zinc blende phase's energy over the wurtzite phase's, in meV per formula unit": {"r²SCAN+rVV10": -29.6, "r²SCAN": -26.0, "PBEsol": -27.5, "LDA": -33.8, "HSE06": -24.1, "methods_agree_on_the_sign": "yes"}, "the wurtzite phase's gap, in eV": {"r²SCAN+rVV10": 0.06, "r²SCAN": 0.05, "PBEsol": 0.1, "LDA": 0.08, "HSE06": 0.0, "methods_agree_on_the_sign": "too close to tell"}, "the wurtzite phase's last filled and first empty levels, in eV": {"HSE06": [0.25, 0.24]}}, "phases": {"wurtzite": {"search": "PET-MAD relaxed 51 starts, of which 51 kept this phase, and r²SCAN+rVV10 refined 2.", "r²SCAN+rVV10": {"a_A": 3.231, "c_A": 5.114, "c_over_a": 1.583, "mean_u": 0.3791, "least_and_most_buckling_of_a_column_A": [0.32, 0.89], "volume_per_cation_site_A3": 23.12, "by_element": {"Zn": {"coordination": 3.8, "bond_A": 1.961, "bader_charge_e": 1.29}, "Na": {"coordination": 4.0, "bond_A": 2.19, "bader_charge_e": 0.86}, "B": {"coordination": 3.2, "bond_A": 1.421, "bader_charge_e": 2.41}, "O": {"coordination": 3.1, "bond_A": 1.816, "bader_charge_e": -1.35}}}, "r²SCAN": {"a_A": 3.244, "c_A": 5.132}, "PBEsol": {"a_A": 3.238, "c_A": 5.136}, "LDA": {"a_A": 3.193, "c_A": 5.077}, "gap_eV": {"r²SCAN+rVV10": 1.27, "r²SCAN": 1.31, "PBEsol": 0.82, "LDA": 0.89, "HSE06": 2.57}}, "layered hexagonal (held flat)": {"r²SCAN+rVV10": {"a_A": 3.419, "c_A": 4.402, "c_over_a": 1.288, "mean_u": 0.5, "least_and_most_buckling_of_a_column_A": [0.0, 0.0], "volume_per_cation_site_A3": 22.28, "by_element": {"Zn": {"coordination": 4.2, "bond_A": 2.013, "bader_charge_e": 1.3}, "Na": {"coordination": 4.5, "bond_A": 2.175, "bader_charge_e": 0.85}, "B": {"coordination": 3.2, "bond_A": 1.433, "bader_charge_e": 2.41}, "O": {"coordination": 3.4, "bond_A": 1.861, "bader_charge_e": -1.36}}}, "r²SCAN": {"a_A": 3.433, "c_A": 4.422}, "PBEsol": {"a_A": 3.428, "c_A": 4.426}, "LDA": {"a_A": 3.381, "c_A": 4.362}, "gap_eV": {"r²SCAN+rVV10": 0.99, "r²SCAN": 1.02, "PBEsol": 0.56, "LDA": 0.66, "HSE06": 2.24}, "last_filled_and_first_empty_levels'_shifts_from_the_wurtzite_phase_eV": {"HSE06": [0.17, -0.16]}}, "rock salt": {"search": "PET-MAD relaxed 59 starts, of which 59 kept this phase, and r²SCAN+rVV10 refined 2.", "r²SCAN+rVV10": {"a_A": 4.287, "volume_per_cation_site_A3": 19.69, "by_element": {"Zn": {"coordination": 5.3, "bond_A": 2.1, "bader_charge_e": 1.32}, "B": {"coordination": 3.0, "bond_A": 1.395, "bader_charge_e": 2.41}, "Na": {"coordination": 5.8, "bond_A": 2.282, "bader_charge_e": 0.86}, "O": {"coordination": 4.2, "bond_A": 1.92, "bader_charge_e": -1.38}}}, "r²SCAN": {"a_A": 4.306}, "PBEsol": {"a_A": 4.309}, "LDA": {"a_A": 4.248}, "gap_eV": {"r²SCAN+rVV10": 1.69, "r²SCAN": 1.71, "PBEsol": 1.09, "LDA": 1.28, "HSE06": 2.88}, "last_filled_and_first_empty_levels'_shifts_from_the_wurtzite_phase_eV": {"HSE06": [-0.12, 0.19]}}, "zinc blende": {"search": "PET-MAD relaxed 51 starts, of which 51 kept this phase, and r²SCAN+rVV10 refined 2.", "r²SCAN+rVV10": {"a_A": 4.497, "volume_per_cation_site_A3": 22.74, "by_element": {"Zn": {"coordination": 3.9, "bond_A": 1.962, "bader_charge_e": 1.28}, "B": {"coordination": 3.4, "bond_A": 1.451, "bader_charge_e": 2.42}, "Na": {"coordination": 4.0, "bond_A": 2.172, "bader_charge_e": 0.85}, "O": {"coordination": 3.1, "bond_A": 1.816, "bader_charge_e": -1.34}}}, "r²SCAN": {"a_A": 4.512}, "PBEsol": {"a_A": 4.508}, "LDA": {"a_A": 4.449}, "gap_eV": {"r²SCAN+rVV10": 1.28, "r²SCAN": 1.31, "PBEsol": 0.8, "LDA": 0.9, "HSE06": 2.55}, "last_filled_and_first_empty_levels'_shifts_from_the_wurtzite_phase_eV": {"HSE06": [-0.06, -0.07]}}}, "r²SCAN+rVV10_structure_of_the_wurtzite_phase": {"cell_A": [[9.693, 0.0, 0.0], [0.0, 11.193, 0.0], [0.0, 0.0, 10.228]], "fractional_positions": {"Zn": "0.9981 0.9992 0.9977; 0.1718 0.2485 0.9979; 0.0131 0.1574 0.2498; 0.1815 0.4083 0.2615; 0.9985 0.9971 0.5011; 0.1695 0.2378 0.5106; 0.9977 0.1674 0.7566; 0.1704 0.4165 0.7475; 0.9995 0.4944 0.9991; 0.1703 0.7491 0.9969; 0.9765 0.6520 0.2483; 0.1764 0.9132 0.2464; 0.0082 0.5019 0.5069; 0.1557 0.7522 0.4987; 0.9967 0.6698 0.7571; 0.1656 0.9149 0.7524; 0.3413 0.9956 0.9872; 0.5015 0.2575 0.0110; 0.3451 0.1616 0.2476; 0.4957 0.4439 0.2332; 0.4981 0.2508 0.5031; 0.3421 0.1639 0.7537; 0.3228 0.5137 0.0082; 0.5054 0.7453 0.0079; 0.5205 0.9211 0.2359; 0.4919 0.7591 0.4645; 0.5015 0.9078 0.7426; 0.8350 0.2621 0.0032; 0.6705 0.1795 0.2540; 0.6654 0.0047 0.5014; 0.8389 0.2512 0.5023; 0.6663 0.1729 0.7506; 0.8281 0.4234 0.7471; 0.6715 0.5117 0.0172; 0.8243 0.7476 0.9999; 0.8281 0.9157 0.2486; 0.6242 0.5262 0.4894; 0.8274 0.7504 0.4922; 0.6654 0.6713 0.7365; 0.8345 0.9150 0.7466", "Na": "0.3314 0.0002 0.5005; 0.5055 0.4266 0.7722; 0.3393 0.6638 0.7347; 0.6705 0.0081 0.9813", "B": "0.2714 0.6512 0.2699; 0.3264 0.4548 0.5130; 0.8959 0.3898 0.2694; 0.6647 0.6737 0.2466", "O": "0.0020 0.9941 0.1909; 0.1731 0.2518 0.1921; 0.0035 0.1675 0.4396; 0.1982 0.4255 0.4523; 0.0003 0.0050 0.6925; 0.1676 0.2486 0.6994; 0.9979 0.1715 0.9515; 0.1696 0.4184 0.9420; 0.9852 0.4712 0.2048; 0.1713 0.7210 0.2042; 0.9933 0.6592 0.4354; 0.1491 0.9096 0.4294; 0.0033 0.5003 0.6941; 0.1505 0.7541 0.6850; 0.9997 0.6621 0.9559; 0.1657 0.9148 0.9497; 0.3412 0.9958 0.1850; 0.5046 0.2696 0.2080; 0.3336 0.1851 0.4328; 0.4514 0.4389 0.4428; 0.3327 0.9980 0.7132; 0.5000 0.2482 0.6889; 0.3403 0.1697 0.9497; 0.4940 0.4312 0.0004; 0.3069 0.5400 0.2115; 0.5541 0.7471 0.1964; 0.3166 0.6815 0.3915; 0.5149 0.9224 0.4233; 0.3252 0.4831 0.6414; 0.5165 0.7535 0.6518; 0.3359 0.6707 0.9493; 0.4941 0.9012 0.9336; 0.6818 0.0196 0.1939; 0.8513 0.2864 0.2056; 0.6701 0.1788 0.4447; 0.8735 0.4049 0.4013; 0.6699 0.0049 0.6945; 0.8384 0.2570 0.6908; 0.6687 0.1977 0.9394; 0.8284 0.4275 0.9408; 0.6580 0.5473 0.2071; 0.8058 0.7319 0.2001; 0.6659 0.6729 0.3966; 0.8311 0.9173 0.4399; 0.6812 0.5083 0.6618; 0.8363 0.7495 0.6819; 0.6666 0.6637 0.9265; 0.8509 0.9034 0.9349"}}, "run_times": ["one phase's search with PET-MAD, and its r²SCAN+rVV10 relaxations in our DFT code, 6 runs (96 atoms): 135 to 223 s each on 8 vCPUs (AMD EPYC 9755, Intel Xeon).", "one route's r²SCAN+rVV10 relaxations and elastic bands in our DFT code, with starts and steps from PET-MAD (96 atoms): 1,542 s on 8 vCPUs (AMD EPYC 9755).", "r²SCAN+rVV10 single points in our DFT code, with a search for lower electronic states and Bader charges (96 atoms): 870 s on 8 vCPUs (AMD EPYC 9755).", "the phases, bands and saddle relaxed again in r²SCAN, in our DFT code, with steps from PET-MAD (96 atoms): 949 s on 8 vCPUs (AMD EPYC 9755).", "r²SCAN single points in our DFT code, with a search for lower electronic states (96 atoms): 149 s on 8 vCPUs (AMD EPYC 9755).", "the phases, bands and saddle relaxed again in PBEsol, in our DFT code, with steps from PET-MAD (96 atoms): 592 s on 8 vCPUs (AMD EPYC 9755).", "PBEsol single points in our DFT code, with a search for lower electronic states (96 atoms): 388 s on 8 vCPUs (AMD EPYC 9755).", "the phases, bands and saddle relaxed again in LDA, in our DFT code, with steps from PET-MAD (96 atoms): 660 s on 8 vCPUs (AMD EPYC 9755).", "LDA single points in our DFT code, with a search for lower electronic states (96 atoms): 270 s on 8 vCPUs (AMD EPYC 9755).", "HSE06 single points in our DFT code, with a search for lower electronic states (96 atoms): 41 s on one H100."]}